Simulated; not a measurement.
{"formula": "Be3(PO4)2·2H2O", "space_group": "C2/c", "property": "electric field gradients and quadrupole couplings", "method": {"name": "r²SCAN", "program": "dft", "known_error": "In our tests on 74 crystals, 83 quadrupole couplings of various elements lay typically 10% from the measured ones, and within 25% four times in five, though small ones can be far off."}, "notes": ["The gradients are for atoms at rest. Vzz is the tensor's principal value of largest size. A coupling is the size of eQVzz/h, for the isotope's tabulated quadrupole moment Q (Stone, IAEA, INDC(NDS)-0833, 2021). A site's number counts its element's sites in the structure's order.", "Our tests had no ²H. Where water or a CH₃, NH₃ or NH₄ group turns, a measured coupling is an average, and can be far smaller.", "The remaining notes are on the crystal's structure and ground state.", "The gap in r²SCAN is typically 20 to 30% too narrow, by our tests."], "caution": "Some of these results are doubtful; see the notes after them.", "values": {"sites": {"Be1": {"Vzz_1e21_V_per_m2": 0.22, "asymmetry": 0.98, "isotope": "9Be", "quadrupole_coupling_size_MHz": 0.28, "highest_NQR_line_MHz": 0.161}, "Be2": {"Vzz_1e21_V_per_m2": -0.173, "asymmetry": 0.68, "isotope": "9Be", "quadrupole_coupling_size_MHz": 0.221, "highest_NQR_line_MHz": 0.119}, "H1": {"Vzz_1e21_V_per_m2": 3.93, "asymmetry": 0.13, "isotope": "2H", "quadrupole_coupling_size_MHz": 0.271, "highest_NQR_line_MHz": 0.212}, "H2": {"Vzz_1e21_V_per_m2": 3.26, "asymmetry": 0.14, "isotope": "2H", "quadrupole_coupling_size_MHz": 0.225, "highest_NQR_line_MHz": 0.177}, "P": {"Vzz_1e21_V_per_m2": 2.9, "asymmetry": 0.35}, "O1": {"Vzz_1e21_V_per_m2": -15.2, "asymmetry": 0.65, "Vzz_axis": "at 84° to the line to its nearest atom, an H", "isotope": "17O", "quadrupole_coupling_size_MHz": 9.38, "highest_NQR_line_MHz": 2.63}, "O2": {"Vzz_1e21_V_per_m2": 9.34, "asymmetry": 0.18, "Vzz_axis": "towards a neighbouring P", "isotope": "17O", "quadrupole_coupling_size_MHz": 5.78, "highest_NQR_line_MHz": 1.72}, "O3": {"Vzz_1e21_V_per_m2": 9.36, "asymmetry": 0.34, "Vzz_axis": "towards a neighbouring P", "isotope": "17O", "quadrupole_coupling_size_MHz": 5.79, "highest_NQR_line_MHz": 1.7}, "O4": {"Vzz_1e21_V_per_m2": 9.43, "asymmetry": 0.19, "Vzz_axis": "towards a neighbouring P", "isotope": "17O", "quadrupole_coupling_size_MHz": 5.84, "highest_NQR_line_MHz": 1.74}, "O5": {"Vzz_1e21_V_per_m2": 9.18, "asymmetry": 0.84, "Vzz_axis": "towards a neighbouring P", "isotope": "17O", "quadrupole_coupling_size_MHz": 5.69, "highest_NQR_line_MHz": 1.54}}}, "structure": {"cell": {"a": 15.95, "b": 4.57, "c": 9.531, "beta": 94.36}, "sites": [["Be", "4e", 0, 0.1941, 0.25], ["Be", "8f", 0.2479, 0.0498, 0.1575], ["H", "8f", 0.0651, 0.3904, 0.6878], ["H", "8f", 0.0916, 0.3403, 0.0945], ["P", "8f", 0.1551, 0.0464, 0.3965], ["O", "8f", 0.0462, 0.4254, 0.1458], ["O", "8f", 0.0663, 0.0158, 0.8336], ["O", "8f", 0.1668, 0.0782, 0.0456], ["O", "8f", 0.1757, 0.3706, 0.3941], ["O", "8f", 0.219, 0.1123, 0.8026]], "relaxed_in": "r²SCAN", "starting_structure": "a measured one from the Crystallography Open Database"}, "ground_state": {"method": "r²SCAN", "program": "dft", "energy_above_hull_meV_per_atom": 0, "magnetic_order": "none"}, "notes_on_the_results": {"notes": ["By Löwdin's projections, O1's p orbital along the axis of Vzz holds 1.92 electrons, and the two across it 1.54 each on average; O3's p orbital along the axis of Vzz holds 1.53 electrons, and the two across it 1.78 each on average; O4's p orbital along the axis of Vzz holds 1.53 electrons, and the two across it 1.79 each on average. These counts move charge from anions to cations, so they compare only between sites with like neighbours, and to about 0.03 electron. In our tests such counts followed large changes of a gradient, but not always those of about 10%.", "Where the asymmetry is near 1, Vzz's sign and axis say little."]}, "run_times": {"this_property": ["r²SCAN single point with electric field gradients (38 atoms, 120 k-points): 9 s on 16 vCPUs (AMD EPYC).", "r²SCAN single point (38 atoms, 120 k-points): 14 s on 16 vCPUs (AMD EPYC).", "Together these used 6.1 vCPU-minutes."]}}